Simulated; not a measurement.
{"series": "A free film of ZrO2 with faces that come from the fluorite cube's {110}, 8 layers of cations thick, at its crystal's own lattice, with 3 × (HCl taken up) on each face of the cell", "what_changes": "the phase and its face", "about": "These values are gathered from the members' own records, and the series may have further members that aren't given here. A pair of members is compared in the methods that have both. The methods disagree on it if two put it in opposite orders, each by more than any stated margin, and it's otherwise too close to tell if one is within that margin. Signs are counted likewise. A percentage is null where the mean size is within the margin. Agreement between methods doesn't show that they're right.", "quantities": [{"quantity": "the mean surface energy of its two faces, against free HCl at 0 K, in J/m²", "methods_and_checks": ["Single points, in VASP unless another code is named, on r²SCAN+rVV10 structures that the learned potential PET-MAD searched, at 0 K with static nuclei. One-shot HSE06 is HSE06's energy and levels on r²SCAN+rVV10's orbitals, without self-consistency. It hasn't been checked against measurements. A search with twice the effort, from another seed, found a lower form, by over 0.02 J/m², in 3 of 34 films with an ending or moved ions that keep their phase. The largest gain was 0.09 J/m², or 8% of their mean surface energy. The records give the forms so found, but a film with no such start may have missed as much."], "members": [{"member": "monoclinic (P2₁/c), (-101)", "r²SCAN+rVV10": -0.339, "r²SCAN": -0.304, "PBEsol": -0.368, "LDA": -0.651, "one-shot HSE06": -0.218}, {"member": "monoclinic (P2₁/c), (011)", "r²SCAN+rVV10": -0.326, "r²SCAN": -0.297, "PBEsol": -0.341, "LDA": -0.597, "one-shot HSE06": -0.22}, {"member": "monoclinic (P2₁/c), (110)", "r²SCAN+rVV10": -0.293, "r²SCAN": -0.263, "PBEsol": -0.318, "LDA": -0.577, "one-shot HSE06": -0.185}, {"member": "polar orthorhombic (Pca2₁), (011)", "note": "A film that we count as having left this phase is 0.09 J/m² lower in r²SCAN+rVV10. Its faces have over 11 μC/cm² of uncancelled charge. The bare film that its change counts from is only metastable, 0.37 J/m² over one that has left the phase, in r²SCAN+rVV10. Some of its molecules are on no cation, and its levels depend on how those are turned, so they aren't compared."}, {"member": "polar orthorhombic (Pca2₁), (101)", "note": "A film that we count as having left this phase is 0.19 J/m² lower in r²SCAN+rVV10. Its faces have over 11 μC/cm² of uncancelled charge. Any faces with which it leaves its phase are passed over, so its faces needn't be those that it has at other thicknesses. It lies on another cut of the crystal than the one that breaks the fewest bonds, on which it ended higher or left its phase. Its cut leaves part of a rumpled layer on each face, so each of its layers here joins parts of two. Like films may lie on either cut, and a difference between them can be mainly due to that. The bare film that its change counts from lies on another cut of the crystal, so that change includes rearranging the film from one cut to the other. The bare film that its change counts from is only metastable, 0.24 J/m² over one that has left the phase, in r²SCAN+rVV10."}, {"member": "polar orthorhombic (Pca2₁), (110)", "r²SCAN+rVV10": -0.388, "r²SCAN": -0.364, "PBEsol": -0.424, "LDA": -0.697, "one-shot HSE06": -0.288}, {"member": "tetragonal (P4₂/nmc), (100)", "note": "Some of its molecules are on no cation, and its levels depend on how those are turned, so they aren't compared.", "r²SCAN+rVV10": -0.328, "r²SCAN": -0.32, "PBEsol": -0.438, "LDA": -0.668, "one-shot HSE06": -0.262}, {"member": "tetragonal (P4₂/nmc), (112)", "note": "A film that we count as having left this phase is 0.04 J/m² lower in r²SCAN+rVV10. The bare film that its change counts from is only metastable, 0.11 J/m² over one that has left the phase, in r²SCAN+rVV10.", "r²SCAN+rVV10": -0.406, "r²SCAN": -0.393, "PBEsol": -0.434, "LDA": -0.669, "one-shot HSE06": -0.315}], "agreement": {"margin": 0.02, "all methods": {"on_each_member's_sign": {"agree": 6, "disagree": 0}, "on_each_pair's_order": {"agree": 7, "disagree": 1, "too_close_to_tell": 7}}, "r²SCAN against r²SCAN+rVV10": {"on_each_member's_sign": {"agree": 6, "disagree": 0}, "on_each_pair's_order": {"agree": 11, "disagree": 0, "too_close_to_tell": 4}, "mean_difference": 0.0232, "mean_absolute_difference_as_percent_of_the_mean_size": 6.7, "mean_absolute_difference_in_changes_between_members_as_percent_of_their_mean_size": 25.1}, "PBEsol against r²SCAN+rVV10": {"on_each_member's_sign": {"agree": 6, "disagree": 0}, "on_each_pair's_order": {"agree": 9, "disagree": 0, "too_close_to_tell": 6}, "mean_difference": -0.0405, "mean_absolute_difference_as_percent_of_the_mean_size": 11.7, "mean_absolute_difference_in_changes_between_members_as_percent_of_their_mean_size": 66.8}, "LDA against r²SCAN+rVV10": {"on_each_member's_sign": {"agree": 6, "disagree": 0}, "on_each_pair's_order": {"agree": 8, "disagree": 0, "too_close_to_tell": 7}, "mean_difference": -0.296, "mean_absolute_difference_as_percent_of_the_mean_size": 85.5, "mean_absolute_difference_in_changes_between_members_as_percent_of_their_mean_size": 69.9}, "one-shot HSE06 against r²SCAN+rVV10": {"on_each_member's_sign": {"agree": 6, "disagree": 0}, "on_each_pair's_order": {"agree": 11, "disagree": 0, "too_close_to_tell": 4}, "mean_difference": 0.0987, "mean_absolute_difference_as_percent_of_the_mean_size": 28.5, "mean_absolute_difference_in_changes_between_members_as_percent_of_their_mean_size": 43.6}}}, {"quantity": "the film's energy over the compound's usual crystal, against free HCl at 0 K, in meV per cation", "methods_and_checks": ["Single points, in VASP unless another code is named, on r²SCAN+rVV10 structures that the learned potential PET-MAD searched, at 0 K with static nuclei. One-shot HSE06 is HSE06's energy and levels on r²SCAN+rVV10's orbitals, without self-consistency. It hasn't been checked against measurements. A search with twice the effort, from another seed, found a lower form, by over 0.02 J/m², in 3 of 34 films with an ending or moved ions that keep their phase. The largest gain was 0.09 J/m², or 8% of their mean surface energy. The records give the forms so found, but a film with no such start may have missed as much."], "members": [{"member": "monoclinic (P2₁/c), (-101)", "r²SCAN+rVV10": -93.5, "r²SCAN": -83.9, "PBEsol": -101.6, "LDA": -179.6, "one-shot HSE06": -60.1}, {"member": "monoclinic (P2₁/c), (011)", "r²SCAN+rVV10": -96.6, "r²SCAN": -87.9, "PBEsol": -100.8, "LDA": -176.8, "one-shot HSE06": -65.1}, {"member": "monoclinic (P2₁/c), (110)", "r²SCAN+rVV10": -88.0, "r²SCAN": -79.0, "PBEsol": -95.5, "LDA": -173.5, "one-shot HSE06": -55.8}, {"member": "polar orthorhombic (Pca2₁), (011)", "note": "A film that we count as having left this phase is 0.09 J/m² lower in r²SCAN+rVV10. Its faces have over 11 μC/cm² of uncancelled charge. The bare film that its change counts from is only metastable, 0.37 J/m² over one that has left the phase, in r²SCAN+rVV10. Some of its molecules are on no cation, and its levels depend on how those are turned, so they aren't compared.", "r²SCAN+rVV10": -6.1, "r²SCAN": 9.7, "PBEsol": -7.3, "LDA": -88.0, "one-shot HSE06": 40.5}, {"member": "polar orthorhombic (Pca2₁), (101)", "note": "A film that we count as having left this phase is 0.19 J/m² lower in r²SCAN+rVV10. Its faces have over 11 μC/cm² of uncancelled charge. Any faces with which it leaves its phase are passed over, so its faces needn't be those that it has at other thicknesses. It lies on another cut of the crystal than the one that breaks the fewest bonds, on which it ended higher or left its phase. Its cut leaves part of a rumpled layer on each face, so each of its layers here joins parts of two. Like films may lie on either cut, and a difference between them can be mainly due to that. The bare film that its change counts from lies on another cut of the crystal, so that change includes rearranging the film from one cut to the other. The bare film that its change counts from is only metastable, 0.24 J/m² over one that has left the phase, in r²SCAN+rVV10.", "r²SCAN+rVV10": -12.2, "r²SCAN": 0.4, "PBEsol": 0.8, "LDA": -74.8, "one-shot HSE06": 29.2}, {"member": "polar orthorhombic (Pca2₁), (110)", "r²SCAN+rVV10": -77.8, "r²SCAN": -55.7, "PBEsol": -70.8, "LDA": -162.1, "one-shot HSE06": -21.1}, {"member": "tetragonal (P4₂/nmc), (100)", "note": "Some of its molecules are on no cation, and its levels depend on how those are turned, so they aren't compared.", "r²SCAN+rVV10": -34.8, "r²SCAN": -13.7, "PBEsol": -49.1, "LDA": -140.3, "one-shot HSE06": 20.2}, {"member": "tetragonal (P4₂/nmc), (112)", "note": "A film that we count as having left this phase is 0.04 J/m² lower in r²SCAN+rVV10. The bare film that its change counts from is only metastable, 0.11 J/m² over one that has left the phase, in r²SCAN+rVV10.", "r²SCAN+rVV10": -56.2, "r²SCAN": -33.5, "PBEsol": -46.6, "LDA": -138.4, "one-shot HSE06": 5.7}], "agreement": {"margin": 3.0, "all methods": {"on_each_member's_sign": {"agree": 4, "disagree": 4}, "on_each_pair's_order": {"agree": 25, "disagree": 1, "too_close_to_tell": 2}}, "r²SCAN against r²SCAN+rVV10": {"on_each_member's_sign": {"agree": 6, "disagree": 1, "too_close_to_tell": 1}, "on_each_pair's_order": {"agree": 28, "disagree": 0}, "mean_difference": 15.2, "mean_absolute_difference_as_percent_of_the_mean_size": 26.1, "mean_absolute_difference_in_changes_between_members_as_percent_of_their_mean_size": 16.5}, "PBEsol against r²SCAN+rVV10": {"on_each_member's_sign": {"agree": 7, "disagree": 0, "too_close_to_tell": 1}, "on_each_pair's_order": {"agree": 25, "disagree": 1, "too_close_to_tell": 2}, "mean_difference": -0.713, "mean_absolute_difference_as_percent_of_the_mean_size": 14.0, "mean_absolute_difference_in_changes_between_members_as_percent_of_their_mean_size": 26.7}, "LDA against r²SCAN+rVV10": {"on_each_member's_sign": {"agree": 8, "disagree": 0}, "on_each_pair's_order": {"agree": 25, "disagree": 1, "too_close_to_tell": 2}, "mean_difference": -83.5, "mean_absolute_difference_as_percent_of_the_mean_size": 143.7, "mean_absolute_difference_in_changes_between_members_as_percent_of_their_mean_size": 28.1}, "one-shot HSE06 against r²SCAN+rVV10": {"on_each_member's_sign": {"agree": 4, "disagree": 4}, "on_each_pair's_order": {"agree": 28, "disagree": 0}, "mean_difference": 44.8, "mean_absolute_difference_as_percent_of_the_mean_size": 77.1, "mean_absolute_difference_in_changes_between_members_as_percent_of_their_mean_size": 33.2}}}, {"quantity": "the film's gap, in eV", "methods_and_checks": ["Single points, in VASP unless another code is named, on r²SCAN+rVV10 structures that the learned potential PET-MAD searched, at 0 K with static nuclei. One-shot HSE06 is HSE06's energy and levels on r²SCAN+rVV10's orbitals, without self-consistency. The crystals' ionisation energies in HSE06, one-shot or self-consistent, against 9 from photoemission on oxides and GaN: 7% off on average (our mark is 10%), and 3 are too large in size; the changes between them are 71% off (mark 50%), and 24 of 27 go the right way. This missed our marks. A search with twice the effort, from another seed, found a lower form, by over 0.02 J/m², in 3 of 34 films with an ending or moved ions that keep their phase. The largest gain was 0.09 J/m², or 8% of their mean surface energy. The records give the forms so found, but a film with no such start may have missed as much. With hydrogen on the faces, the levels depend on which of several nearly tied arrangements is lowest. In 33 of our first 94 watered films with several forms, those within 0.1 eV of each other differed by over 0.5 eV in the vacuum's step, and by up to 1.9 eV, or 30% of an ionisation energy. One-shot gaps are wider than self-consistent ones by 10% in TiO2, 32% in CeO2, and within 5% of them in our other compounds that had both."], "members": [{"member": "monoclinic (P2₁/c), (-101)", "r²SCAN+rVV10": 3.63, "one-shot HSE06": 4.74}, {"member": "monoclinic (P2₁/c), (011)", "r²SCAN+rVV10": 3.5, "one-shot HSE06": 4.59}, {"member": "monoclinic (P2₁/c), (110)", "r²SCAN+rVV10": 3.69, "one-shot HSE06": 4.78}, {"member": "polar orthorhombic (Pca2₁), (011)", "note": "A film that we count as having left this phase is 0.09 J/m² lower in r²SCAN+rVV10. Its faces have over 11 μC/cm² of uncancelled charge. The bare film that its change counts from is only metastable, 0.37 J/m² over one that has left the phase, in r²SCAN+rVV10. Some of its molecules are on no cation, and its levels depend on how those are turned, so they aren't compared."}, {"member": "polar orthorhombic (Pca2₁), (101)", "note": "A film that we count as having left this phase is 0.19 J/m² lower in r²SCAN+rVV10. Its faces have over 11 μC/cm² of uncancelled charge. Any faces with which it leaves its phase are passed over, so its faces needn't be those that it has at other thicknesses. It lies on another cut of the crystal than the one that breaks the fewest bonds, on which it ended higher or left its phase. Its cut leaves part of a rumpled layer on each face, so each of its layers here joins parts of two. Like films may lie on either cut, and a difference between them can be mainly due to that. The bare film that its change counts from lies on another cut of the crystal, so that change includes rearranging the film from one cut to the other. The bare film that its change counts from is only metastable, 0.24 J/m² over one that has left the phase, in r²SCAN+rVV10.", "r²SCAN+rVV10": 3.03, "one-shot HSE06": 4.15}, {"member": "polar orthorhombic (Pca2₁), (110)", "r²SCAN+rVV10": 3.99, "one-shot HSE06": 5.09}, {"member": "tetragonal (P4₂/nmc), (100)", "note": "Some of its molecules are on no cation, and its levels depend on how those are turned, so they aren't compared."}, {"member": "tetragonal (P4₂/nmc), (112)", "note": "A film that we count as having left this phase is 0.04 J/m² lower in r²SCAN+rVV10. The bare film that its change counts from is only metastable, 0.11 J/m² over one that has left the phase, in r²SCAN+rVV10.", "r²SCAN+rVV10": 4.1, "one-shot HSE06": 5.19}], "agreement": {"margin": 0.05, "one-shot HSE06 against r²SCAN+rVV10": {"on_each_member's_sign": {"agree": 6, "disagree": 0}, "on_each_pair's_order": {"agree": 14, "disagree": 0, "too_close_to_tell": 1}, "mean_difference": 1.1, "mean_absolute_difference_as_percent_of_the_mean_size": 30.1, "mean_absolute_difference_in_changes_between_members_as_percent_of_their_mean_size": 3.2}}}, {"quantity": "the crystal's ionisation energy through the film's faces, as their mean, in eV", "methods_and_checks": ["Single points, in VASP unless another code is named, on r²SCAN+rVV10 structures that the learned potential PET-MAD searched, at 0 K with static nuclei. One-shot HSE06 is HSE06's energy and levels on r²SCAN+rVV10's orbitals, without self-consistency. The crystals' ionisation energies in HSE06, one-shot or self-consistent, against 9 from photoemission on oxides and GaN: 7% off on average (our mark is 10%), and 3 are too large in size; the changes between them are 71% off (mark 50%), and 24 of 27 go the right way. This missed our marks. A search with twice the effort, from another seed, found a lower form, by over 0.02 J/m², in 3 of 34 films with an ending or moved ions that keep their phase. The largest gain was 0.09 J/m², or 8% of their mean surface energy. The records give the forms so found, but a film with no such start may have missed as much. With hydrogen on the faces, the levels depend on which of several nearly tied arrangements is lowest. In 33 of our first 94 watered films with several forms, those within 0.1 eV of each other differed by over 0.5 eV in the vacuum's step, and by up to 1.9 eV, or 30% of an ionisation energy. One-shot gaps are wider than self-consistent ones by 10% in TiO2, 32% in CeO2, and within 5% of them in our other compounds that had both."], "members": [{"member": "monoclinic (P2₁/c), (-101)", "r²SCAN+rVV10": 8.49, "one-shot HSE06": 9.22}, {"member": "monoclinic (P2₁/c), (011)", "r²SCAN+rVV10": 8.02, "one-shot HSE06": 8.74}, {"member": "monoclinic (P2₁/c), (110)", "r²SCAN+rVV10": 8.84, "one-shot HSE06": 9.57}, {"member": "polar orthorhombic (Pca2₁), (011)", "note": "A film that we count as having left this phase is 0.09 J/m² lower in r²SCAN+rVV10. Its faces have over 11 μC/cm² of uncancelled charge. The bare film that its change counts from is only metastable, 0.37 J/m² over one that has left the phase, in r²SCAN+rVV10. Some of its molecules are on no cation, and its levels depend on how those are turned, so they aren't compared."}, {"member": "polar orthorhombic (Pca2₁), (101)", "note": "A film that we count as having left this phase is 0.19 J/m² lower in r²SCAN+rVV10. Its faces have over 11 μC/cm² of uncancelled charge. Any faces with which it leaves its phase are passed over, so its faces needn't be those that it has at other thicknesses. It lies on another cut of the crystal than the one that breaks the fewest bonds, on which it ended higher or left its phase. Its cut leaves part of a rumpled layer on each face, so each of its layers here joins parts of two. Like films may lie on either cut, and a difference between them can be mainly due to that. The bare film that its change counts from lies on another cut of the crystal, so that change includes rearranging the film from one cut to the other. The bare film that its change counts from is only metastable, 0.24 J/m² over one that has left the phase, in r²SCAN+rVV10."}, {"member": "polar orthorhombic (Pca2₁), (110)", "r²SCAN+rVV10": 8.66, "one-shot HSE06": 9.41}, {"member": "tetragonal (P4₂/nmc), (100)", "note": "Some of its molecules are on no cation, and its levels depend on how those are turned, so they aren't compared."}, {"member": "tetragonal (P4₂/nmc), (112)", "note": "A film that we count as having left this phase is 0.04 J/m² lower in r²SCAN+rVV10. The bare film that its change counts from is only metastable, 0.11 J/m² over one that has left the phase, in r²SCAN+rVV10.", "r²SCAN+rVV10": 8.79, "one-shot HSE06": 9.51}], "agreement": {"margin": 0.05, "one-shot HSE06 against r²SCAN+rVV10": {"on_each_member's_sign": {"agree": 5, "disagree": 0}, "on_each_pair's_order": {"agree": 9, "disagree": 0, "too_close_to_tell": 1}, "mean_difference": 0.73, "mean_absolute_difference_as_percent_of_the_mean_size": 8.5, "mean_absolute_difference_in_changes_between_members_as_percent_of_their_mean_size": 3.6}}}, {"quantity": "the energy of the change from the bare film, against free HCl at 0 K, in eV for each (HCl taken up)", "methods_and_checks": ["Single points, in VASP unless another code is named, on r²SCAN+rVV10 structures that the learned potential PET-MAD searched, at 0 K with static nuclei. One-shot HSE06 is HSE06's energy and levels on r²SCAN+rVV10's orbitals, without self-consistency. It hasn't been checked against measurements. A search with twice the effort, from another seed, found a lower form, by over 0.02 J/m², in 3 of 34 films with an ending or moved ions that keep their phase. The largest gain was 0.09 J/m², or 8% of their mean surface energy. The records give the forms so found, but a film with no such start may have missed as much."], "members": [{"member": "monoclinic (P2₁/c), (-101)", "r²SCAN+rVV10": -1.467, "r²SCAN": -1.302, "PBEsol": -1.258, "LDA": -1.596, "one-shot HSE06": -1.167}, {"member": "monoclinic (P2₁/c), (011)", "r²SCAN+rVV10": -1.679, "r²SCAN": -1.489, "PBEsol": -1.445, "LDA": -1.805, "one-shot HSE06": -1.347}, {"member": "monoclinic (P2₁/c), (110)", "r²SCAN+rVV10": -1.607, "r²SCAN": -1.407, "PBEsol": -1.355, "LDA": -1.716, "one-shot HSE06": -1.249}, {"member": "polar orthorhombic (Pca2₁), (011)", "note": "A film that we count as having left this phase is 0.09 J/m² lower in r²SCAN+rVV10. Its faces have over 11 μC/cm² of uncancelled charge. The bare film that its change counts from is only metastable, 0.37 J/m² over one that has left the phase, in r²SCAN+rVV10. Some of its molecules are on no cation, and its levels depend on how those are turned, so they aren't compared.", "r²SCAN+rVV10": -1.634, "r²SCAN": -1.438, "PBEsol": -1.397, "LDA": -1.76, "one-shot HSE06": -1.292}, {"member": "polar orthorhombic (Pca2₁), (101)", "note": "A film that we count as having left this phase is 0.19 J/m² lower in r²SCAN+rVV10. Its faces have over 11 μC/cm² of uncancelled charge. Any faces with which it leaves its phase are passed over, so its faces needn't be those that it has at other thicknesses. It lies on another cut of the crystal than the one that breaks the fewest bonds, on which it ended higher or left its phase. Its cut leaves part of a rumpled layer on each face, so each of its layers here joins parts of two. Like films may lie on either cut, and a difference between them can be mainly due to that. The bare film that its change counts from lies on another cut of the crystal, so that change includes rearranging the film from one cut to the other. The bare film that its change counts from is only metastable, 0.24 J/m² over one that has left the phase, in r²SCAN+rVV10.", "r²SCAN+rVV10": -1.779, "r²SCAN": -1.599, "PBEsol": -1.513, "LDA": -1.867, "one-shot HSE06": -1.462}, {"member": "polar orthorhombic (Pca2₁), (110)", "r²SCAN+rVV10": -1.758, "r²SCAN": -1.561, "PBEsol": -1.509, "LDA": -1.871, "one-shot HSE06": -1.407}, {"member": "tetragonal (P4₂/nmc), (112)", "note": "A film that we count as having left this phase is 0.04 J/m² lower in r²SCAN+rVV10. The bare film that its change counts from is only metastable, 0.11 J/m² over one that has left the phase, in r²SCAN+rVV10.", "r²SCAN+rVV10": -1.781, "r²SCAN": -1.576, "PBEsol": -1.538, "LDA": -1.928, "one-shot HSE06": -1.422}], "agreement": {"margin": 0.03, "all methods": {"on_each_member's_sign": {"agree": 7, "disagree": 0}, "on_each_pair's_order": {"agree": 17, "disagree": 1, "too_close_to_tell": 3}}, "r²SCAN against r²SCAN+rVV10": {"on_each_member's_sign": {"agree": 7, "disagree": 0}, "on_each_pair's_order": {"agree": 17, "disagree": 0, "too_close_to_tell": 4}, "mean_difference": 0.19, "mean_absolute_difference_as_percent_of_the_mean_size": 11.4, "mean_absolute_difference_in_changes_between_members_as_percent_of_their_mean_size": 11.8}, "PBEsol against r²SCAN+rVV10": {"on_each_member's_sign": {"agree": 7, "disagree": 0}, "on_each_pair's_order": {"agree": 17, "disagree": 0, "too_close_to_tell": 4}, "mean_difference": 0.241, "mean_absolute_difference_as_percent_of_the_mean_size": 14.4, "mean_absolute_difference_in_changes_between_members_as_percent_of_their_mean_size": 15.5}, "LDA against r²SCAN+rVV10": {"on_each_member's_sign": {"agree": 7, "disagree": 0}, "on_each_pair's_order": {"agree": 17, "disagree": 0, "too_close_to_tell": 4}, "mean_difference": -0.12, "mean_absolute_difference_as_percent_of_the_mean_size": 7.2, "mean_absolute_difference_in_changes_between_members_as_percent_of_their_mean_size": 16.3}, "one-shot HSE06 against r²SCAN+rVV10": {"on_each_member's_sign": {"agree": 7, "disagree": 0}, "on_each_pair's_order": {"agree": 17, "disagree": 0, "too_close_to_tell": 4}, "mean_difference": 0.337, "mean_absolute_difference_as_percent_of_the_mean_size": 20.2, "mean_absolute_difference_in_changes_between_members_as_percent_of_their_mean_size": 19.7}}}, {"quantity": "the mean surface stress, in N/m", "methods_and_checks": ["Single points, in VASP unless another code is named, on r²SCAN+rVV10 structures that the learned potential PET-MAD searched, at 0 K with static nuclei. One-shot HSE06 is HSE06's energy and levels on r²SCAN+rVV10's orbitals, without self-consistency. It hasn't been checked against measurements. A search with twice the effort, from another seed, found a lower form, by over 0.02 J/m², in 3 of 34 films with an ending or moved ions that keep their phase. The largest gain was 0.09 J/m², or 8% of their mean surface energy. The records give the forms so found, but a film with no such start may have missed as much."], "members": [{"member": "monoclinic (P2₁/c), (-101)", "r²SCAN+rVV10": -1.34}, {"member": "monoclinic (P2₁/c), (011)", "r²SCAN+rVV10": -1.49}, {"member": "monoclinic (P2₁/c), (110)", "r²SCAN+rVV10": -1.57}, {"member": "polar orthorhombic (Pca2₁), (011)", "note": "A film that we count as having left this phase is 0.09 J/m² lower in r²SCAN+rVV10. Its faces have over 11 μC/cm² of uncancelled charge. The bare film that its change counts from is only metastable, 0.37 J/m² over one that has left the phase, in r²SCAN+rVV10. Some of its molecules are on no cation, and its levels depend on how those are turned, so they aren't compared."}, {"member": "polar orthorhombic (Pca2₁), (101)", "note": "A film that we count as having left this phase is 0.19 J/m² lower in r²SCAN+rVV10. Its faces have over 11 μC/cm² of uncancelled charge. Any faces with which it leaves its phase are passed over, so its faces needn't be those that it has at other thicknesses. It lies on another cut of the crystal than the one that breaks the fewest bonds, on which it ended higher or left its phase. Its cut leaves part of a rumpled layer on each face, so each of its layers here joins parts of two. Like films may lie on either cut, and a difference between them can be mainly due to that. The bare film that its change counts from lies on another cut of the crystal, so that change includes rearranging the film from one cut to the other. The bare film that its change counts from is only metastable, 0.24 J/m² over one that has left the phase, in r²SCAN+rVV10."}, {"member": "polar orthorhombic (Pca2₁), (110)", "r²SCAN+rVV10": -1.96}, {"member": "tetragonal (P4₂/nmc), (100)", "note": "Some of its molecules are on no cation, and its levels depend on how those are turned, so they aren't compared.", "r²SCAN+rVV10": -0.54}, {"member": "tetragonal (P4₂/nmc), (112)", "note": "A film that we count as having left this phase is 0.04 J/m² lower in r²SCAN+rVV10. The bare film that its change counts from is only metastable, 0.11 J/m² over one that has left the phase, in r²SCAN+rVV10.", "r²SCAN+rVV10": -1.26}]}, {"quantity": "the polar shift in the film's middle, as a percentage of the crystal's", "methods_and_checks": ["Single points, in VASP unless another code is named, on r²SCAN+rVV10 structures that the learned potential PET-MAD searched, at 0 K with static nuclei. One-shot HSE06 is HSE06's energy and levels on r²SCAN+rVV10's orbitals, without self-consistency. It hasn't been checked against measurements. A search with twice the effort, from another seed, found a lower form, by over 0.02 J/m², in 3 of 34 films with an ending or moved ions that keep their phase. The largest gain was 0.09 J/m², or 8% of their mean surface energy. The records give the forms so found, but a film with no such start may have missed as much. With hydrogen on the faces, the levels depend on which of several nearly tied arrangements is lowest. In 33 of our first 94 watered films with several forms, those within 0.1 eV of each other differed by over 0.5 eV in the vacuum's step, and by up to 1.9 eV, or 30% of an ionisation energy."], "members": [{"member": "polar orthorhombic (Pca2₁), (011)", "note": "A film that we count as having left this phase is 0.09 J/m² lower in r²SCAN+rVV10. Its faces have over 11 μC/cm² of uncancelled charge. The bare film that its change counts from is only metastable, 0.37 J/m² over one that has left the phase, in r²SCAN+rVV10. Some of its molecules are on no cation, and its levels depend on how those are turned, so they aren't compared.", "r²SCAN+rVV10": 49.0}, {"member": "polar orthorhombic (Pca2₁), (101)", "note": "A film that we count as having left this phase is 0.19 J/m² lower in r²SCAN+rVV10. Its faces have over 11 μC/cm² of uncancelled charge. Any faces with which it leaves its phase are passed over, so its faces needn't be those that it has at other thicknesses. It lies on another cut of the crystal than the one that breaks the fewest bonds, on which it ended higher or left its phase. Its cut leaves part of a rumpled layer on each face, so each of its layers here joins parts of two. Like films may lie on either cut, and a difference between them can be mainly due to that. The bare film that its change counts from lies on another cut of the crystal, so that change includes rearranging the film from one cut to the other. The bare film that its change counts from is only metastable, 0.24 J/m² over one that has left the phase, in r²SCAN+rVV10.", "r²SCAN+rVV10": 36.0}, {"member": "polar orthorhombic (Pca2₁), (110)", "r²SCAN+rVV10": 89.0}]}]}